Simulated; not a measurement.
{"formula": "Y8S7", "space_group": "Fm-3m", "property": "electric field gradients and quadrupole couplings", "method": {"name": "r²SCAN", "program": "dft", "known_error": "In our tests on 74 crystals, 83 quadrupole couplings of various elements lay typically 10% from the measured ones, and within 25% four times in five, though small ones can be far off."}, "notes": ["The gradients are for atoms at rest. Vzz is the tensor's principal value of largest size. A coupling is the size of eQVzz/h, for the isotope's tabulated quadrupole moment Q (Stone, IAEA, INDC(NDS)-0833, 2021). A site's number counts its element's sites in the structure's order."], "caution": "Some of these results are doubtful; see the notes after them.", "values": {"sites": {"Y1": {"Vzz_1e21_V_per_m2": 0.0}, "Y2": {"Vzz_1e21_V_per_m2": null}, "S1": {"Vzz_1e21_V_per_m2": 0.0}, "S2": {"Vzz_1e21_V_per_m2": -0.3, "asymmetry": 0.27, "Vzz_axis": "along ⟨110⟩", "isotope": "33S", "quadrupole_coupling_size_MHz": 0.504, "highest_NQR_line_MHz": 0.255}}}, "structure": {"cell": {"a": 11.004}, "sites": [["Y", "8c", 0.25, 0.25, 0.25], ["Y", "24e", 0.2471, 0, 0], ["S", "4a", 0, 0, 0], ["S", "24d", 0, 0.25, 0.25]], "relaxed_in": "r²SCAN", "starting_structure": "a guess, made by putting other elements into another crystal's structure, and relaxing or resizing it with learned potentials"}, "ground_state": {"method": "r²SCAN", "program": "dft", "energy_above_hull_meV_per_atom": 2, "magnetic_order": "none"}, "notes_on_the_results": {"notes": ["In 10²¹ V/m², Vzz comes out as +0.22 (asymmetry 0.00) at Y2. That isn't given as a value, since it changes much with the k-points.", "At S2, a coarser mesh of k-points changes the gradient by 16%.", "By Löwdin's projections, S2's p orbital along the axis of Vzz holds 1.57 electrons, and the two across it 1.57 each on average. These counts move charge from anions to cations, so they compare only between sites with like neighbours, and to about 0.03 electron. In our tests an imbalance of under 0.2 electron followed the gradient poorly."]}, "run_times": {"this_property": ["r²SCAN single point with electric field gradients, 2 runs (15 atoms): 10 s (7×7×7 k-mesh) and 13 s (8×8×8 k-mesh) on 4 vCPUs (AMD EPYC).", "r²SCAN single point (15 atoms, 7×7×7 k-mesh): 14 s on 4 vCPUs (AMD EPYC).", "Together these used 2.5 vCPU-minutes."]}}